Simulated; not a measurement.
{"formula": "Li2WO3(TeO3)", "space_group": "P2_1/c", "property": "refractive index and optical absorption", "method": {"name": "r²SCAN by independent particles, moved to HSE06's gap, without excitons, local fields, phonons or spin–orbit coupling", "program": "dft", "known_error": "In our tests on 54 crystals with direct gaps over 1.2 eV, it missed the refractive index measured below the gap by 3% on average, while Abbe numbers were about a quarter too high, and absorption near the edge was often only half the measured."}, "notes": ["If p, d or f levels of W and Te form a band edge, spin–orbit coupling mixes them, which can brighten a weak or forbidden transition, though not one that parity forbids, and can shrink the spread between polarisations.", "The onsets share the error of HSE06's gap. In our tests on 35 oxides of early transition metals to which it gave over 4 eV, HSE06's gap was always wider than the measured one, mostly an edge of absorption, by 1.0 eV on average.", "The remaining notes are on the crystal's structure and ground state.", "In a wide-gap oxide of Ti, V, Nb, Ta, Mo or W, the gap in r²SCAN is typically 0 to 15% below the measured edge of absorption, by our tests.", "With spin–orbit coupling a gap in r²SCAN is usually too narrow, so it needn't be nearer the real one than the gap without."], "caution": "Some of these results are doubtful; see the notes after them.", "structure": {"cell": {"a": 5.39, "b": 12.977, "c": 8.507, "beta": 124.83}, "sites": [["Li", "4e", 0.0423, 0.0674, 0.2391], ["Li", "4e", 0.262, 0.1449, 0.0192], ["W", "4e", 0.4756, 0.0926, 0.7567], ["Te", "4e", 0.1805, 0.7041, 0.932], ["O", "4e", 0.1582, 0.0564, 0.7629], ["O", "4e", 0.1928, 0.6924, 0.7092], ["O", "4e", 0.2214, 0.2486, 0.6917], ["O", "4e", 0.3058, 0.0211, 0.1622], ["O", "4e", 0.314, 0.0928, 0.5087], ["O", "4e", 0.3299, 0.6569, 0.4678]], "relaxed_in": "r²SCAN", "starting_structure": "a measured one from the Crystallography Open Database"}, "values": {"refractive_index_at_long_wavelengths": 2.03, "electronic_permittivity": 4.12, "refractive_index_at_589_nm": 2.08, "refractive_index_at_589_nm_by_polarisation": {"along b": 2.0, "at 49° from c": 2.08, "at 15° from a": 2.17}, "birefringence_at_long_wavelengths": 0.146, "birefringence_at_589_nm": 0.166, "abbe_number": 28, "onset_of_direct_absorption_at_1_per_μm_eV": 4.98, "onset_above_band_gap_eV": 0.06, "onset_of_direct_absorption_at_10_per_μm_eV": 5.2, "direct_absorption_at_589_nm_per_μm": 0, "efficiency_of_an_ideal_solar_cell_0.5_μm_thick_by_direct_absorption_percent": 0.0}, "ground_state": {"method": "r²SCAN", "program": "dft", "energy_above_hull_meV_per_atom": 0, "magnetic_order": "none"}, "notes_on_the_results": {"notes": ["Every transition is moved up by 0.88 eV, which makes the least direct gap 4.92 eV, as in HSE06. That is also its band gap.", "The transition across r²SCAN's least direct gap, at Γ, is forbidden or nearly so: its Kane energy 2|p|²/m is under 0.01 eV. The first transition at that point whose mean Kane energy is 1 eV or more lies 0.25 eV higher.", "Some polarisation reaches 1 per μm at 4.96 eV, and at 5.11 eV all of them do, a spread of 0.14 eV. The first polarisation lies at 13° from c and the last along b, 90° apart.", "Up to 12 eV, the mean ε₂, smoothed by 0.1 eV, has peaks of 5.7 at 6.2 eV and 3.7 at 9.9 eV.", "Spin–orbit coupling, which is left out, narrows the least direct gap by 0.09 eV, and may move the onsets by as much.", "The remaining notes are on the crystal's structure and ground state.", "The ground state's band edges weren't searched for again with spin–orbit coupling, so its gap with that may be too wide."]}, "run_times": {"this_property": ["HSE06 single point with band energies (40 atoms, 12 k-points, bands at 7 k-points): 84 s on 16 vCPUs (AMD EPYC).", "r²SCAN single point with independent-particle optics, 2 runs (40 atoms, 40 k-points): 25 s (1 k-point for the optics, 85 empty bands) and 6.3 min (130 empty bands, k·p interpolation between the k-points) on 16 vCPUs (AMD EPYC).", "Together these used 2.2 vCPU-hours."]}}